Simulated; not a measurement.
{"formula": "Cd3BeTe4", "space_group": "I-42m", "property": "surface energy and band edges", "of": {"face": "(1 0 2)", "termination": "Te, with Cd3BeTe2 at 0.21 Å beneath it as cut"}, "method": {"name": "r²SCAN+rVV10 on a slab, with HSE06 for the band edges that are marked so", "program": "dft", "known_error": "In our tests on ten faces, ionisation energies were on average 0.4 eV off in HSE06 and 0.8 in r²SCAN, and up to 1.1 and 1.7 too low (MgO), and seven faces' affinities 0.3 and 0.4 eV off on average, and up to 0.9 and 1.2; the surface energy is untested."}, "notes": ["The cut breaks 5.4 Cd–Te (2.81 to 2.84 Å) and 1.8 Be–Te (2.46 Å) bonds per nm², for the two new faces together.", "The slab is bare and stoichiometric. A learned potential (PET-OMat) chose its cut and starting positions, from which r²SCAN+rVV10 relaxed it, with its middle held. A reconstruction may have been missed.", "The remaining notes are on the crystal's structure and ground state.", "The gap in r²SCAN+rVV10 is typically 20 to 30% too narrow, by our tests.", "With spin–orbit coupling a gap in r²SCAN+rVV10 is usually too narrow, so it needn't be nearer the real one than the gap without."], "values": {"surface_energy_J_per_m2": 0.4, "ionisation_energy_eV": 5.51, "electron_affinity_eV": 3.83, "ionisation_energy_hse06_eV": 5.72, "electron_affinity_hse06_eV": 3.65, "gap_at_face_eV": 1.68, "tensile_surface_stress_averaged_over_directions_N_per_m": 0.3, "outer_atoms_move_out_from_slab_middle_A": {"Te": 0.2}}, "structure": {"cell": {"a": 6.305, "c": 12.496}, "sites": [["Cd", "2a", 0, 0, 0], ["Cd", "4d", 0, 0.5, 0.25], ["Be", "2b", 0, 0, 0.5], ["Te", "8i", 0.2248, 0.2248, 0.3857]], "relaxed_in": "r²SCAN+rVV10", "starting_structure": "a calculated one from the Alexandria database", "slab": {"atoms": 64, "thickness_A": 17.8, "surface_cell": {"a": 6.3, "b": 17.75, "gamma": 90.0}}}, "ground_state": {"method": "r²SCAN+rVV10", "program": "dft", "energy_above_hull_meV_per_atom": 15, "magnetic_order": "none"}, "notes_on_the_results": {"notes": ["The values leave out spin–orbit coupling, which takes the crystal's gap from 1.68 to 1.41 eV, and can move both band edges."]}, "run_times": {"this_property": ["The learned potential PET-OMat, first guess at the structure, which DFT may not use (8 atoms): 14 s on 4 vCPUs (AMD EPYC).", "The learned potential PET-OMat, screening and relaxations of candidate slabs, 3 runs (at most 128 atoms): from 45 s (1 face) to 4.7 min (13 faces) on 16 vCPUs, summing to 6.3 min.", "r²SCAN+rVV10 relaxation in a fixed cell, 6 runs (cell with vacuum): from 15 s (16 atoms, 9 k-points, 6 steps) to 66 s (64 atoms, 3 k-points, 5 steps) on 16 vCPUs (AMD EPYC), summing to 3.5 min.", "r²SCAN+rVV10 single point, 6 runs (cell with vacuum): from 19 s (24 atoms, 9 k-points) to 86 s (64 atoms, 8 k-points) on 16 vCPUs (AMD EPYC), summing to 3.6 min.", "r²SCAN+rVV10 single point, 7 runs: from 9 s (8 atoms, 54 k-points) to 39 s (40 atoms, 2 k-points, cell with vacuum) on 4 vCPUs (AMD EPYC), summing to 2.3 min.", "r²SCAN+rVV10 single point with band energies, 3 runs (cell with vacuum): from 33 s (24 atoms, 16 k-points, bands at 16 k-points) to 3.1 min (64 atoms, 8 k-points, bands at 14 k-points) on 16 vCPUs (AMD EPYC), summing to 5.1 min.", "r²SCAN+rVV10 single point with band energies, 2 runs (8 atoms, bands at 1 k-point): 6 s (32 k-points) and 8 s (75 k-points) on 4 vCPUs (AMD EPYC).", "HSE06 single point with band energies (8 atoms, 75 k-points, bands at 2 k-points): 30 s on 16 vCPUs (AMD EPYC).", "HSE06 single point (40 atoms, 2 k-points, cell with vacuum): 11 min on 32 vCPUs (AMD EPYC).", "HSE06 single point, 2 runs (4 k-points, cell with vacuum): 4.0 min (16 atoms) and 7.4 min (24 atoms) on 16 vCPUs (AMD EPYC).", "Together these used 14 vCPU-hours.", "These runs were for 3 cuts of its faces together."]}}